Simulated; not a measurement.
{"material": "amorphous SiO₂/largely crystalline HfO₂ with an oxide layer of 75% Po and 25% Ta", "family": "dipole layers between amorphous silica and largely crystalline hafnia", "design": {"dopant": "Po", "codopant": "Ta", "share": 25}, "added_cations_1e14_per_cm2": {"Po": 5.44, "Ta": 1.81}, "method": "Learned potentials made this structure. NEP89 quenched the two films, and PET-MAD relaxed them, and then, with every mass set to 25 u, melted the middle of the stack at 5000 K, held it at 3200 K for 4.5 ps, cooled it to 1400 K in 9 ps and then to 100 K, and relaxed it. r²SCAN at 500 eV (PAW, Γ point, dipole correction) then relaxed it for up to 12 steps, towards 0.12 eV/Å. Atoms tagged 0 stayed where the potentials put them, and those tagged 2 moved as one body. The undoped stacks' and crystalline oxides' values were calculated beforehand in the DFT code, with the same PAW files. A threshold shift is the vacuum step of a blank, which is the same stack with a layer of HfO₂, less this stack's.", "check_against_measurements": "This method missed its check: for six elements, differences between mean shifts were 0.32 V off, where 0.25 was allowed and predicting no change gives 0.44. That supports a large change's direction, and not its size. The other quantities are unchecked. No measured shift was compared for Po.", "limits": "There is no silicon channel, gate metal or fixed charge, and the layer was put at the interface by hand. The potentials have no explicit long-range electrostatics. PET-MAD's energies favour large dipoles more than r²SCAN's do, so it probably exaggerates differences between layers. The slab's free faces can set its gap. The melt's height is fixed by an assumed volume for each oxide, which the added thickness mostly repeats.", "note": "This is one small glass. Its step scatters from glass to glass by 0.6 to 1.2 V, depending on the layer, so only the mean of many is a prediction. A state's shares are as the DFT code divides it among the atoms, and another division would give other shares.", "zero_of_the_shifts": "The blank only adds HfO₂ to HfO₂, which should shift nothing, yet its vacuum step lies 0.26 ± 0.05 V from that of the stack with no layer, for an unknown cause. So the zero of these shifts is unsure by about that much, and those from the blank were mostly more negative than the measured ones.", "threshold_shift_of_all_cells_V": {"mean": -0.857, "standard_error": 0.063, "cells": 126, "mean_from_the_stack_with_no_layer": -0.587}, "r2SCAN": {"vacuum_step_hafnia_less_silica_eV": -1.648, "slab_gap_eV": 2.381, "highest_filled_state_shares": {"Si": 0.05, "O": 0.95, "Hf": 0.0, "Ta": 0.0, "Po": 0.0}, "lowest_empty_state_shares": {"Si": 0.03, "O": 0.46, "Hf": 0.01, "Ta": 0.0, "Po": 0.51}, "threshold_shift_V": 0.14, "largest_force_left_eV_per_angstrom": 0.051, "dopants": {"Po": {"effective_coordination_number": 3.68, "oxygen_bond_angstrom": 2.092, "share_of_its_oxygens_on_Si": 0.32, "share_of_its_oxygens_on_Hf": 0.59}, "Ta": {"effective_coordination_number": 5.02, "oxygen_bond_angstrom": 1.932, "share_of_its_oxygens_on_Si": 0.09, "share_of_its_oxygens_on_Hf": 0.73}}, "Si_O_Si_bridges": 39, "oxygens_on_one_Si": 17, "O_O_bonds": 0}, "structure_from_the_learned_potentials": {"cell_angstrom": [10.5, 10.5, 30.0], "elements": "Si O O O O O O Si O Si O O Si O Si Si O O O O O O O Si O Si Si Si O Si O O Si O Si O O O Si Si O O O O O O Si Si O O O O O O Si Si O O O O O Si Si O O O O Si O Si O Si O Hf Hf O Hf Hf Hf O O Hf Hf O O Hf Hf O Hf O O O O O O O Hf O Hf Hf O O O Hf O O O O O O Hf O O Hf O O O Hf O O O Hf O O O Hf O Hf O O O O O O O Hf Hf O Hf Hf O O O O Ta Po Po O O O O Po Po Po Ta O O Po O O O O O O O O O O O", "tags": "0001010101010001011001101010100111000001011010011110001100101100101111101222212122212212112121222111122122112211111112222221122111212121122121111111111111111111111111111", "positions_angstrom": [[4.192, 7.309, 6.422], [10.113, 2.678, 7.098], [5.676, 0.878, 5.3], [5.936, 4.23, 11.58], [7.445, 2.252, 6.806], [0.328, 0.684, 13.315], [2.158, 2.069, 6.577], [5.594, 9.914, 11.083], [2.629, 6.923, 6.195], [4.123, 4.922, 13.856], [1.363, 6.406, 8.523], [0.61, 8.99, 8.226], [7.486, 5.762, 8.757], [6.693, 7.176, 8.644], [5.198, 10.013, 6.119], [8.285, 0.308, 9.928], [8.448, 8.192, 6.556], [7.793, 5.319, 10.247], [8.242, 0.24, 13.718], [10.499, 6.681, 6.155], [5.989, 3.708, 5.432], [9.921, 9.304, 15.605], [9.872, 8.754, 13.013], [3.377, 1.341, 7.372], [9.278, 0.125, 11.209], [1.363, 6.176, 6.895], [0.304, 1.936, 14.434], [5.959, 2.256, 6.182], [4.243, 0.341, 11.025], [1.162, 3.162, 7.258], [6.44, 9.789, 7.141], [2.176, 8.342, 10.419], [1.397, 7.991, 9.077], [8.315, 4.787, 12.712], [8.837, 1.728, 7.403], [5.156, 6.067, 6.063], [8.263, 9.516, 8.959], [6.666, 4.734, 7.803], [5.213, 7.354, 9.26], [10.264, 8.166, 14.497], [4.788, 8.552, 5.516], [4.291, 3.355, 14.305], [4.706, 5.955, 9.964], [4.737, 2.256, 7.283], [6.762, 0.39, 10.538], [1.644, 3.34, 8.814], [6.424, 5.077, 6.208], [8.608, 3.795, 13.926], [7.383, 2.737, 14.11], [3.772, 3.388, 10.266], [10.101, 3.182, 13.654], [8.926, 6.031, 8.073], [8.643, 1.626, 9.011], [3.774, 10.405, 6.788], [2.745, 7.208, 14.905], [7.172, 5.321, 11.729], [4.245, 7.67, 8.02], [7.83, 5.786, 5.708], [5.274, 8.579, 10.273], [1.404, 4.589, 6.572], [9.33, 6.961, 15.066], [9.471, 10.327, 12.802], [8.938, 6.659, 6.563], [8.978, 0.225, 6.791], [0.81, 9.413, 20.943], [2.813, 1.052, 8.87], [0.805, 4.543, 16.548], [2.538, 2.404, 9.795], [1.861, 1.754, 11.131], [4.491, 4.676, 10.946], [7.512, 2.558, 17.127], [8.029, 9.513, 7.348], [5.832, 9.543, 12.642], [9.444, 1.391, 24.273], [4.196, 9.224, 23.172], [0.697, 7.785, 24.696], [5.944, 1.389, 24.274], [9.46, 5.35, 20.583], [9.444, 6.64, 24.272], [3.874, 7.91, 13.986], [2.446, 8.108, 22.88], [7.693, 9.227, 23.175], [2.445, 6.637, 24.269], [4.201, 4.088, 21.058], [0.691, 5.345, 24.639], [0.695, 3.974, 23.17], [0.612, 8.159, 19.098], [7.69, 5.347, 24.645], [5.478, 9.907, 16.835], [5.636, 10.406, 18.751], [7.696, 2.539, 24.699], [1.24, 1.476, 20.506], [5.945, 2.86, 22.884], [5.155, 8.155, 17.838], [7.696, 7.789, 24.7], [4.194, 7.786, 24.698], [7.693, 3.977, 23.173], [8.588, 4.472, 15.396], [7.928, 1.214, 15.475], [5.738, 0.555, 20.598], [10.284, 10.044, 18.5], [2.445, 2.857, 22.878], [4.192, 2.536, 24.698], [5.824, 7.788, 13.703], [7.69, 0.098, 24.648], [9.433, 0.138, 22.688], [2.24, 7.009, 19.075], [2.63, 4.202, 18.697], [0.697, 2.536, 24.697], [2.44, 0.133, 22.687], [6.544, 8.138, 19.706], [7.437, 6.539, 20.521], [4.327, 9.428, 21.028], [2.434, 3.245, 20.365], [3.335, 0.599, 13.526], [2.899, 7.52, 16.478], [9.116, 4.739, 18.617], [0.695, 9.224, 23.171], [9.443, 8.112, 22.884], [5.94, 0.137, 22.688], [0.691, 0.095, 24.64], [4.194, 3.975, 23.171], [2.441, 5.383, 22.686], [7.229, 1.741, 20.028], [7.775, 4.056, 20.942], [5.945, 6.638, 24.272], [5.939, 5.386, 22.686], [8.347, 8.359, 16.566], [10.194, 7.077, 20.381], [7.25, 9.521, 20.963], [4.195, 0.095, 24.643], [9.669, 2.27, 18.984], [5.946, 8.11, 22.884], [6.346, 4.295, 18.669], [9.432, 5.387, 22.687], [9.651, 5.551, 16.762], [5.946, 5.093, 20.536], [9.444, 2.862, 22.884], [2.445, 1.388, 24.271], [2.629, 10.4, 20.524], [4.194, 5.344, 24.642], [3.628, 10.455, 16.42], [6.68, 6.776, 12.2], [7.504, 6.257, 16.945], [3.809, 6.854, 18.101], [6.349, 4.71, 16.432], [2.383, 10.362, 11.804], [4.441, 5.372, 17.109], [9.853, 1.577, 15.683], [0.667, 4.17, 21.001], [1.753, 2.108, 15.122], [2.516, 3.54, 16.704], [1.674, 0.128, 16.896], [9.85, 0.598, 20.199], [7.948, 3.039, 18.884], [3.852, 1.533, 20.436], [4.931, 6.623, 19.742], [5.125, 1.6, 13.458], [10.168, 7.334, 17.507], [6.526, 8.402, 15.436], [2.872, 5.57, 14.693], [2.024, 1.879, 17.873], [2.305, 9.639, 18.666], [5.484, 5.701, 14.371], [7.95, 8.384, 18.473], [5.767, 0.91, 15.235], [3.7, 5.123, 12.302], [1.319, 7.748, 14.398], [7.538, 10.268, 16.753]]}, "structure_after_r2SCAN": {"cell_angstrom": [10.5, 10.5, 30.0], "elements": "Si O O O O O O Si O Si O O Si O Si Si O O O O O O O Si O Si Si Si O Si O O Si O Si O O O Si Si O O O O O O Si Si O O O O O O Si Si O O O O O Si Si O O O O Si O Si O Si O Hf Hf O Hf Hf Hf O O Hf Hf O O Hf Hf O Hf O O O O O O O Hf O Hf Hf O O O Hf O O O O O O Hf O O Hf O O O Hf O O O Hf O O O Hf O Hf O O O O O O O Hf Hf O Hf Hf O O O O Ta Po Po O O O O Po Po Po Ta O O Po O O O O O O O O O O O", "tags": "0001010101010001011001101010100111000001011010011110001100101100101111101222212122212212112121222111122122112211111112222221122111212121122121111111111111111111111111111", "positions_angstrom": [[4.192, 7.309, 6.422], [10.113, 2.678, 7.098], [5.676, 0.878, 5.3], [5.862, 4.213, 11.554], [7.445, 2.252, 6.806], [0.141, 0.54, 13.335], [2.158, 2.069, 6.577], [5.508, 9.909, 11.077], [2.629, 6.923, 6.195], [3.911, 4.848, 13.8], [1.363, 6.406, 8.523], [0.604, 9.004, 8.276], [7.486, 5.762, 8.757], [6.693, 7.176, 8.644], [5.198, 10.013, 6.119], [8.22, 0.314, 9.915], [8.448, 8.192, 6.556], [7.756, 5.336, 10.262], [8.032, 0.221, 13.693], [10.499, 6.681, 6.155], [5.989, 3.708, 5.432], [9.711, 9.16, 15.544], [9.542, 8.658, 12.959], [3.377, 1.341, 7.372], [9.18, 0.123, 11.212], [1.363, 6.176, 6.895], [0.058, 1.821, 14.403], [5.959, 2.256, 6.182], [4.138, 0.3, 11.02], [1.162, 3.162, 7.258], [6.44, 9.789, 7.141], [2.167, 8.329, 10.437], [1.389, 7.978, 9.09], [8.163, 4.774, 12.743], [8.837, 1.728, 7.403], [5.156, 6.067, 6.063], [8.263, 9.516, 8.959], [6.666, 4.734, 7.803], [5.213, 7.354, 9.26], [9.975, 8.022, 14.41], [4.788, 8.552, 5.516], [4.104, 3.288, 14.26], [4.681, 5.95, 9.946], [4.737, 2.256, 7.283], [6.686, 0.377, 10.53], [1.644, 3.34, 8.814], [6.424, 5.077, 6.208], [8.351, 3.701, 13.902], [7.098, 2.673, 14.063], [3.76, 3.347, 10.245], [9.801, 3.02, 13.606], [8.926, 6.031, 8.073], [8.643, 1.626, 9.011], [3.774, 10.405, 6.788], [2.442, 7.095, 14.771], [7.07, 5.321, 11.717], [4.245, 7.67, 8.02], [7.83, 5.786, 5.708], [5.243, 8.565, 10.277], [1.404, 4.589, 6.572], [9.029, 6.842, 15.006], [9.262, 10.26, 12.795], [8.938, 6.659, 6.563], [8.978, 0.225, 6.791], [0.402, 9.273, 20.871], [2.813, 1.052, 8.87], [0.53, 4.466, 16.484], [2.51, 2.39, 9.789], [1.799, 1.747, 11.107], [4.432, 4.661, 10.903], [7.116, 2.513, 17.06], [8.029, 9.513, 7.348], [5.672, 9.527, 12.65], [9.014, 1.235, 24.205], [3.766, 9.068, 23.104], [0.267, 7.63, 24.628], [5.515, 1.233, 24.205], [9.043, 5.236, 20.533], [9.014, 6.484, 24.204], [3.604, 7.833, 13.914], [2.016, 7.952, 22.811], [7.264, 9.071, 23.107], [2.015, 6.481, 24.201], [3.799, 3.96, 20.986], [0.262, 5.189, 24.57], [0.265, 3.818, 23.102], [0.258, 8.01, 19.061], [7.26, 5.191, 24.577], [5.22, 9.783, 16.78], [5.347, 10.131, 18.742], [7.266, 2.384, 24.631], [0.809, 1.343, 20.433], [5.515, 2.704, 22.815], [4.812, 7.988, 17.652], [7.266, 7.633, 24.631], [3.764, 7.63, 24.63], [7.263, 3.821, 23.105], [8.322, 4.325, 15.395], [7.684, 1.167, 15.464], [5.319, 0.396, 20.563], [9.939, 9.889, 18.425], [2.015, 2.701, 22.81], [3.763, 2.38, 24.629], [5.565, 7.731, 13.654], [7.26, -0.058, 24.579], [9.003, -0.018, 22.62], [1.86, 6.84, 18.944], [2.248, 4.027, 18.644], [0.267, 2.38, 24.629], [2.01, -0.023, 22.619], [6.164, 8.031, 19.586], [7.034, 6.412, 20.445], [3.895, 9.294, 20.964], [2.022, 3.13, 20.326], [3.146, 0.495, 13.487], [2.511, 7.425, 16.354], [8.755, 4.592, 18.564], [0.265, 9.068, 23.103], [9.014, 7.956, 22.816], [5.51, -0.019, 22.619], [0.262, -0.061, 24.572], [3.765, 3.819, 23.102], [2.011, 5.227, 22.618], [6.769, 1.61, 19.954], [7.35, 3.912, 20.846], [5.515, 6.482, 24.204], [5.509, 5.23, 22.618], [8.095, 8.268, 16.526], [9.83, 6.934, 20.333], [6.841, 9.368, 20.908], [3.765, -0.061, 24.575], [9.216, 2.079, 18.908], [5.516, 7.955, 22.816], [5.966, 4.219, 18.587], [9.002, 5.231, 22.618], [9.348, 5.416, 16.744], [5.524, 5.002, 20.464], [9.014, 2.706, 22.816], [2.015, 1.232, 24.202], [2.214, 10.287, 20.487], [3.764, 5.188, 24.574], [3.384, 10.43, 16.44], [6.528, 6.755, 12.198], [7.219, 6.17, 16.881], [3.437, 6.727, 17.967], [6.051, 4.636, 16.396], [2.253, 10.34, 11.723], [4.071, 5.23, 17.01], [9.628, 1.457, 15.68], [0.231, 4.027, 20.927], [1.512, 2.08, 15.011], [2.178, 3.378, 16.656], [1.422, -0.06, 16.849], [9.453, 0.427, 20.109], [7.541, 2.922, 18.867], [3.453, 1.394, 20.342], [4.537, 6.524, 19.627], [4.908, 1.517, 13.434], [9.825, 7.216, 17.456], [6.26, 8.336, 15.382], [2.61, 5.465, 14.574], [1.579, 1.725, 17.766], [1.968, 9.481, 18.616], [5.239, 5.654, 14.348], [7.613, 8.283, 18.415], [5.518, 0.826, 15.198], [3.581, 5.078, 12.229], [1.016, 7.585, 14.213], [7.289, 10.19, 16.701]]}, "run_times": ["melt and quench of 2 cells with the learned potential PET-MAD, 64 runs (169 atoms): 2,143 to 4,948 s each on 4 vCPUs (AMD EPYC, Intel Xeon).", "r²SCAN relaxation, 128 runs (169 atoms): 543 to 2,041 s each on 16 vCPUs (AMD EPYC, Intel Xeon).", "HSE06 single point, 4 runs (169 atoms): 779 to 1,603 s each on 16 vCPUs (AMD EPYC)."]}